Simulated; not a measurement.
{"material": "amorphous Sc₀.₆Ge₀.₄O₁.₂₄N₀.₃₁ on 4H-SiC", "family": "amorphous insulators on GaN and silicon carbide", "design": {"channel": "4H-SiC", "host": "Sc", "guest": "Ge", "share": 0.4, "nitrogen": 0.2}, "what": "one cell of amorphous Sc₀.₆Ge₀.₄O₁.₂₄N₀.₃₁", "formula": "Sc27Ge18N15O54", "method": "Quenched from the melt with the learned potential PET-MAD, which also gave the vibrations, and relaxed with its cell in r²SCAN (our DFT code). The gap with vibrations is from one snapshot, so its difference from the gap at rest is noisy. A gap is at Γ. It passes over one filled level for every 20 anions, and up to as many empty ones that are spread over fewer than ten atoms. The optical permittivity is from r²SCAN in VASP.", "check_against_measurements": {"summary": "Barriers for holes were compared with 18 photoemission values from three groups, mostly of simple oxides on GaN. A change of insulator within one group's values was 0.63 eV off, against 1.03 eV for predicting no change, but among the metal oxides alone it was hardly better than predicting no change. Barriers for electrons failed the same check (1.6 eV off, no better than no change), and oxynitrides, the interface's own dipole and the other properties are unchecked.", "properties": {"barrier for holes": {"bar": "missed, with an error in a change of 0.63 eV, where 0.5 was allowed and predicting no change gives 1.03", "least_change_taken_as_resolved": "0.65 eV"}}, "failed": {"barrier for electrons": "an error in a change of 1.63 eV, against a bar of 0.50 and 1.60 for predicting no change"}}, "known_limit": "Against 12 measured cases on GaN and SiC, ten of this method's conduction edges were within about 0.8 eV, as often high as low. MgO's was about 3 eV too low, and that of an oxide of Al and Ti 1.5 eV too high. So a change in the barrier for electrons between insulators was no better than predicting none.", "caveats": ["By our own rule, a cell is partly crystallised if its cations' strongest Bragg peak is over half a perfect crystal's. Glassy ones have 0.15 to 0.4 of it, and some lie between.", "The hybrid's gaps of these glasses can miss those of real films by about 2 eV either way. Silica's is 9.9 eV against a measured 8.9 (Afanas'ev and Stesmans, 2000), and MgO's barriers on GaN are 2.3 eV for holes and 0.1 for electrons, against a measured 1.2 and 2.8 (Supardan and colleagues, 2019)."], "quench_ps": 14.4, "partly_crystallised": false, "density_g_cm3": 3.993, "optical_permittivity_zz": 4.083, "gap_ev": {"r2scan": 2.999, "hse06": 3.929, "dielectric_dependent_pbe0": 4.628, "dielectric_dependent_pbe0_with_vibrations": 4.356}, "cations": {"Ge": {"anions_around": 4.111, "median_bond_angstrom": 1.799}, "Sc": {"anions_around": 5.704, "median_bond_angstrom": 2.121}}, "largest_force_left_ev_angstrom": 0.045, "structure_from_learned_potential": {"lattice_angstrom": [[11.581, 0.0, 0.0], [0.0, 11.581, 0.0], [0.0, 0.0, 11.581]], "sites_fractional": [["O", 0.4174, 0.9969, 0.2615], ["Ge", 0.6775, 0.1927, 0.9102], ["N", 0.1495, 0.4687, 0.2983], ["O", 0.0676, 0.3772, 0.7619], ["Sc", 0.4023, 0.2626, 0.5584], ["O", 0.5471, 0.4502, 0.1428], ["Sc", 0.7737, 0.437, 0.4782], ["Sc", 0.9274, 0.0188, 0.8705], ["Sc", 0.1044, 0.183, 0.0512], ["O", 0.009, 0.3152, 0.005], ["O", 0.4485, 0.1884, 0.1105], ["Ge", 0.9959, 0.5024, 0.2954], ["O", 0.6583, 0.2601, 0.0454], ["Sc", 0.3754, 0.1811, 0.2829], ["O", 0.8998, 0.6745, 0.8179], ["Sc", 0.9175, 0.3027, 0.8159], ["Ge", 0.9206, 0.4431, 0.0281], ["Sc", 0.2692, 0.5522, 0.4088], ["N", 0.892, 0.482, 0.1766], ["Sc", 0.2923, 0.859, 0.2687], ["N", 0.1334, 0.0193, 0.5031], ["N", 0.9722, 0.6543, 0.3273], ["O", 0.05, 0.2596, 0.5075], ["O", 0.4438, 0.1149, 0.6359], ["O", 0.345, 0.9041, 0.5553], ["Sc", 0.3935, 0.5688, 0.1167], ["O", 0.1886, 0.7706, 0.6805], ["N", 0.5067, 0.2395, 0.3931], ["Sc", 0.7676, 0.9792, 0.5331], ["N", 0.2632, 0.002, 0.7711], ["O", 0.0146, 0.7511, 0.0642], ["Sc", 0.487, 0.7045, 0.8155], ["O", 0.212, 0.2473, 0.9303], ["N", 0.7842, 0.789, 0.4901], ["O", 0.0189, 0.1403, 0.7936], ["O", 0.2318, 0.9119, 0.114], ["O", 0.3344, 0.7327, 0.158], ["Ge", 0.5256, 0.3906, 0.8137], ["Sc", 0.183, 0.1694, 0.784], ["O", 0.6563, 0.0315, 0.3854], ["O", 0.9361, 0.4077, 0.4037], ["Sc", 0.7523, 0.5995, 0.8879], ["Sc", 0.4921, 0.028, 0.0483], ["O", 0.0192, 0.1188, 0.2764], ["Ge", 0.7125, 0.2751, 0.655], ["Ge", 0.0347, 0.0089, 0.3803], ["Sc", 0.5038, 0.515, 0.6068], ["N", 0.6906, 0.1381, 0.5825], ["O", 0.7193, 0.6758, 0.2745], ["O", 0.2021, 0.793, 0.9167], ["O", 0.6667, 0.4699, 0.3475], ["Ge", 0.6404, 0.1796, 0.4382], ["O", 0.111, 0.8898, 0.3148], ["O", 0.1693, 0.5467, 0.5701], ["Sc", 0.7103, 0.522, 0.1885], ["Ge", 0.9115, 0.6945, 0.463], ["O", 0.4543, 0.374, 0.9462], ["O", 0.4008, 0.6714, 0.9635], ["N", 0.3926, 0.6489, 0.6625], ["Ge", 0.5187, 0.3166, 0.0714], ["Ge", 0.3923, 0.9833, 0.6792], ["O", 0.8188, 0.1595, 0.8801], ["Ge", 0.6629, 0.7283, 0.4074], ["Sc", 0.1717, 0.845, 0.5149], ["N", 0.8203, 0.4335, 0.9123], ["O", 0.4228, 0.8988, 0.9677], ["O", 0.5767, 0.5364, 0.7965], ["O", 0.502, 0.8847, 0.7285], ["Sc", 0.0487, 0.9044, 0.1311], ["O", 0.7842, 0.9338, 0.9577], ["Sc", 0.88, 0.7048, 0.1734], ["O", 0.1877, 0.577, 0.8197], ["Sc", 0.1594, 0.4219, 0.9091], ["Ge", 0.3191, 0.8046, 0.0207], ["N", 0.6203, 0.9559, 0.1485], ["O", 0.6507, 0.7491, 0.8404], ["O", 0.5912, 0.0655, 0.91], ["O", 0.9003, 0.0432, 0.4489], ["O", 0.8854, 0.5697, 0.5529], ["Sc", 0.6592, 0.9163, 0.8207], ["O", 0.3983, 0.5658, 0.29], ["Ge", 0.2414, 0.6181, 0.6848], ["Ge", 0.1694, 0.1687, 0.5176], ["O", 0.0436, 0.5297, 0.9857], ["Ge", 0.2282, 0.3821, 0.1973], ["N", 0.6345, 0.2832, 0.7934], ["Ge", 0.765, 0.9266, 0.1083], ["O", 0.0264, 0.0304, 0.0144], ["O", 0.1991, 0.2339, 0.183], ["N", 0.8762, 0.8853, 0.1985], ["O", 0.6305, 0.3854, 0.5756], ["Sc", 0.9271, 0.2247, 0.387], ["O", 0.0231, 0.8766, 0.7992], ["O", 0.7992, 0.931, 0.712], ["Sc", 0.0501, 0.6809, 0.912], ["O", 0.3959, 0.4466, 0.4848], ["O", 0.2822, 0.2049, 0.4248], ["O", 0.2392, 0.2328, 0.6365], ["N", 0.5392, 0.8211, 0.3774], ["Sc", 0.4982, 0.4255, 0.3408], ["O", 0.4243, 0.3813, 0.7028], ["N", 0.8545, 0.3409, 0.6455], ["Ge", 0.5643, 0.9472, 0.2944], ["O", 0.7575, 0.6371, 0.0544], ["O", 0.7617, 0.2622, 0.3902], ["Ge", 0.1767, 0.8786, 0.7914], ["O", 0.3711, 0.3522, 0.2422], ["O", 0.2599, 0.463, 0.0698], ["O", 0.579, 0.6398, 0.5062], ["Sc", 0.4327, 0.7621, 0.5131], ["O", 0.2801, 0.7385, 0.4186], ["Sc", 0.0104, 0.4184, 0.5968], ["Sc", 0.8995, 0.7885, 0.6924], ["O", 0.0059, 0.7844, 0.5492]]}, "structure_after_r2scan": {"lattice_angstrom": [[11.242, -0.087, -0.107], [-0.087, 11.664, -0.146], [-0.107, -0.146, 11.405]], "sites_fractional": [["O", 0.417, 0.0083, 0.2685], ["Ge", 0.6678, 0.1962, 0.9186], ["N", 0.1588, 0.4767, 0.3075], ["O", 0.0925, 0.3494, 0.7684], ["Sc", 0.3892, 0.2555, 0.5598], ["O", 0.5526, 0.4618, 0.1298], ["Sc", 0.7816, 0.4574, 0.4941], ["Sc", 0.918, 0.0146, 0.8637], ["Sc", 0.0883, 0.1757, 0.0787], ["O", 0.9733, 0.2909, 0.0475], ["O", 0.4379, 0.176, 0.1011], ["Ge", 0.0035, 0.5183, 0.3163], ["O", 0.6435, 0.2684, 0.0531], ["Sc", 0.3718, 0.1789, 0.2792], ["O", 0.9073, 0.652, 0.8202], ["Sc", 0.9229, 0.3011, 0.8308], ["Ge", 0.9263, 0.4348, 0.0457], ["Sc", 0.2783, 0.5633, 0.4176], ["N", 0.903, 0.5038, 0.1881], ["Sc", 0.3138, 0.8532, 0.2775], ["N", 0.108, 0.9958, 0.4498], ["N", 0.98, 0.6724, 0.3482], ["O", 0.0426, 0.2407, 0.4954], ["O", 0.448, 0.1212, 0.6481], ["O", 0.3199, 0.9201, 0.5538], ["Sc", 0.4045, 0.5733, 0.122], ["O", 0.1822, 0.7649, 0.6823], ["N", 0.5023, 0.2448, 0.4013], ["Sc", 0.7808, 0.9928, 0.5369], ["N", 0.26, 0.9973, 0.7856], ["O", 0.0236, 0.7298, 0.0636], ["Sc", 0.502, 0.7035, 0.8156], ["O", 0.1956, 0.2444, 0.9483], ["N", 0.7605, 0.816, 0.4728], ["O", 0.0028, 0.1332, 0.7785], ["O", 0.3091, 0.9312, 0.0733], ["O", 0.3333, 0.7344, 0.1495], ["Ge", 0.5155, 0.39, 0.8192], ["Sc", 0.1692, 0.1659, 0.793], ["O", 0.6441, 0.0343, 0.4066], ["O", 0.9466, 0.425, 0.4268], ["Sc", 0.7561, 0.5865, 0.8905], ["Sc", 0.4742, 0.0157, 0.048], ["O", 0.0079, 0.1254, 0.2409], ["Ge", 0.718, 0.288, 0.6644], ["Ge", 0.0031, 0.9909, 0.3143], ["Sc", 0.5034, 0.5182, 0.6092], ["N", 0.7059, 0.1535, 0.5857], ["O", 0.7092, 0.6878, 0.266], ["O", 0.2043, 0.7898, 0.9266], ["O", 0.6764, 0.4836, 0.3525], ["Ge", 0.6418, 0.1875, 0.4433], ["O", 0.1414, 0.904, 0.2491], ["O", 0.1655, 0.5375, 0.5745], ["Sc", 0.7124, 0.5299, 0.1864], ["Ge", 0.8887, 0.7197, 0.468], ["O", 0.4301, 0.3667, 0.9451], ["O", 0.4099, 0.6541, 0.958], ["N", 0.3937, 0.6534, 0.6659], ["Ge", 0.4961, 0.3179, 0.0807], ["Ge", 0.3826, 0.9922, 0.681], ["O", 0.8132, 0.1612, 0.8896], ["Ge", 0.6407, 0.7348, 0.3973], ["Sc", 0.1502, 0.8397, 0.5128], ["N", 0.8216, 0.4303, 0.927], ["O", 0.48, 0.8589, 0.9344], ["O", 0.5757, 0.5335, 0.8059], ["O", 0.5009, 0.8851, 0.6979], ["Sc", 0.1026, 0.8841, 0.0789], ["O", 0.785, 0.9311, 0.9698], ["Sc", 0.8925, 0.7086, 0.176], ["O", 0.1973, 0.5692, 0.8222], ["Sc", 0.1991, 0.4124, 0.91], ["Ge", 0.3522, 0.7945, 0.0051], ["N", 0.6253, 0.964, 0.1571], ["O", 0.678, 0.7461, 0.8034], ["O", 0.5812, 0.067, 0.9126], ["O", 0.8852, 0.054, 0.4115], ["O", 0.8383, 0.6114, 0.5653], ["Sc", 0.6484, 0.9183, 0.8265], ["O", 0.4043, 0.5643, 0.2951], ["Ge", 0.2403, 0.6181, 0.6872], ["Ge", 0.1546, 0.1363, 0.4984], ["O", 0.0584, 0.4955, 0.9808], ["Ge", 0.2351, 0.3898, 0.2035], ["N", 0.6287, 0.2867, 0.7988], ["Ge", 0.7756, 0.9407, 0.1223], ["O", 0.0469, 0.0222, 0.9987], ["O", 0.2033, 0.2439, 0.1983], ["N", 0.9083, 0.8997, 0.1998], ["O", 0.6356, 0.3978, 0.584], ["Sc", 0.9205, 0.222, 0.3659], ["O", 0.0132, 0.866, 0.811], ["O", 0.7946, 0.9397, 0.7235], ["Sc", 0.058, 0.6512, 0.9122], ["O", 0.395, 0.4446, 0.4866], ["O", 0.2755, 0.1926, 0.4216], ["O", 0.2246, 0.191, 0.6297], ["N", 0.5108, 0.8239, 0.3662], ["Sc", 0.508, 0.4263, 0.3488], ["O", 0.4106, 0.3854, 0.7041], ["N", 0.8653, 0.356, 0.6618], ["Ge", 0.5621, 0.9537, 0.3016], ["O", 0.7646, 0.6447, 0.0551], ["O", 0.7566, 0.2696, 0.3784], ["Ge", 0.1687, 0.8728, 0.797], ["O", 0.3944, 0.3502, 0.2215], ["O", 0.2668, 0.4688, 0.0779], ["O", 0.5636, 0.6493, 0.5033], ["Sc", 0.4329, 0.7847, 0.5387], ["O", 0.275, 0.743, 0.4248], ["Sc", 0.0355, 0.3859, 0.6018], ["Sc", 0.8617, 0.7708, 0.7091], ["O", 0.9784, 0.8044, 0.5704]]}, "run_times": ["r²SCAN and HSE06 on the channel's crystal in our DFT code (8 atoms): 8 s on 16 vCPUs (Intel Xeon).", "melt, quench and vibrations of the glass with PET-MAD, 6 runs (114 atoms): 2,421 to 2,830 s each on 4 vCPUs (AMD EPYC).", "r²SCAN relaxation of the glass in our DFT code, 6 runs (114 atoms): 245 to 804 s each on 16 vCPUs (AMD EPYC, Intel Xeon).", "levels of the glass in our DFT code, once with HSE06 and twice with dielectric-dependent PBE0, 6 runs (114 atoms): 308 to 1,534 s each on 16 vCPUs (AMD EPYC, Intel Xeon).", "melt and quench of the insulator on the channel with PET-MAD, 10 runs (286 atoms): 560 to 1,545 s each on 16 vCPUs (AMD EPYC, Intel Xeon).", "r²SCAN relaxation of the stack in our DFT code, 10 runs (382 atoms): 212 to 466 s each on 16 vCPUs (AMD EPYC, Intel Xeon)."]}